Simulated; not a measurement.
{"formula": "Cs5NpSe6", "space_group": "C2/m", "property": "Bader charges", "method": {"name": "r²SCAN+rVV10, with Bader's analysis of the density", "program": "our DFT code", "known_error": "In our tests on over 100 crystals, our DFT code's and VASP's mean charges of an element differed by 0.01 e in the median, and by about 0.3 e at most, in perchlorates, where our DFT code's match a calculation with all the electrons."}, "notes": ["A Bader charge is not an oxidation state: in a salt it's usually smaller, and in an alloy it also counts how the atoms share the space.", "Our own script averages the atoms' charges, and gives any maximum of the density on a bond between two like atoms of a non-metal or metalloid to those atoms.", "Electrons between the atoms, as in an electride, count as an atom's unless the density has a maximum there.", "The values leave out spin–orbit coupling.", "The remaining notes are on the crystal's structure and ground state.", "A partly filled 5f shell has several states in r²SCAN, and a calculation can end in one that is up to 0.1 eV per atom above the lowest, with another gap and another ranking of the magnetic orders.", "The ground state's moments on neptunium are the spins alone, without the orbital moments that spin–orbit coupling brings. The real moments on neptunium, and their order, may be quite different, or they may vanish.", "r²SCAN+rVV10 can give a metal moments that are too large, or that the real one lacks, and can choose the wrong order."], "caution": "The crystal's structure or ground state is in some doubt; see the notes after the results.", "structure": {"cell": {"a": 8.661, "b": 14.542, "c": 8.166, "beta": 110.18}, "sites": [["Cs", "2a", 0, 0, 0], ["Cs", "4g", 0, 0.3126, 0], ["Cs", "4h", 0, 0.1613, 0.5], ["Np", "2d", 0, 0.5, 0.5], ["Se", "4i", 0.3221, 0, 0.7133], ["Se", "8j", 0.1964, 0.3681, 0.6992]], "relaxed_in": "r²SCAN+rVV10", "starting_structure": "a calculated one from the Alexandria database"}, "values": {"mean_charges_e": {"Cs": 0.78, "Np": 1.86, "Se": -0.96}, "mean_basin_volumes_Å3": {"Cs": 40.9, "Np": 18.9, "Se": 42.2}}, "ground_state": {"method": "r²SCAN+rVV10", "program": "our DFT code", "energy_above_hull_meV_per_atom": 117, "magnetic_order": "antiferromagnetic", "kind_of_order_is_decided_in_this_method": false}, "notes_on_the_results": {"notes": ["The remaining notes are on the crystal's structure and ground state.", "The magnetic order is undecided, since a last start reached a state below the one that is given, and no other orders were tried there.", "The magnetic order is in doubt, since the runs that ranked the orders may have filled the orbitals differently.", "Relaxed from the opposed order's symmetrised structure and larger moments, the crystal reaches a state with parallel spins that lies 8.9 meV per Np below the state that is given.", "The ground state's Fermi level lies about 0.2 eV below a gap of about 0.7 eV, with 2 holes between them for every 24 atoms. r²SCAN puts the filled 5f levels of neptunium too high and the empty ones too low, which can close a gap."]}, "run_times": {"this_property": ["Our DFT code, r²SCAN+rVV10 single point with Bader charges (24 atoms, 100 k-points, spin-polarised): 2.7 min on 16 vCPUs (Intel Xeon)."]}}